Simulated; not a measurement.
{"formula": "Pd5Cu2Al", "space_group": "Pbam", "property": "Bader charges", "method": {"name": "r²SCAN, with Bader's analysis of the density", "program": "our DFT code", "known_error": "In our tests on over 100 crystals, our DFT code's and VASP's mean charges of an element differed by 0.01 e in the median, and by about 0.3 e at most, in perchlorates, where our DFT code's match a calculation with all the electrons."}, "notes": ["Sites are numbered by element in the order of the structure's list, and are given only where an element's atoms differ by 0.05 e or more.", "A Bader charge is not an oxidation state: in a salt it's usually smaller, and in an alloy it also counts how the atoms share the space.", "Our own script averages the atoms' charges, and gives any maximum of the density on a bond between two like atoms of a non-metal or metalloid to those atoms.", "Electrons between the atoms, as in an electride, count as an atom's unless the density has a maximum there."], "structure": {"cell": {"a": 5.302, "b": 10.296, "c": 4.062}, "sites": [["Pd", "2a", 0, 0, 0], ["Pd", "4g", 0.0972, 0.2631, 0], ["Pd", "4h", 0.1798, 0.6107, 0.5], ["Cu", "4h", 0.1741, 0.8666, 0.5], ["Al", "2c", 0, 0.5, 0]], "relaxed_in": "r²SCAN", "starting_structure": "a calculated one from the Alexandria database"}, "values": {"mean_charges_e": {"Pd": -0.5, "Cu": 0.26, "Al": 1.99}, "charges_of_unlike_sites_e": {"Pd1": -0.46, "Pd2": -0.4, "Pd3": -0.62}, "mean_basin_volumes_Å3": {"Pd": 16.6, "Cu": 11.1, "Al": 5.6}}, "ground_state": {"method": "r²SCAN", "program": "our DFT code", "energy_above_hull_meV_per_atom": 8, "magnetic_order": "none"}, "run_times": {"this_property": ["Our DFT code, r²SCAN single point with Bader charges (16 atoms, 400 k-points): 22 s on 16 vCPUs (AMD EPYC)."]}}